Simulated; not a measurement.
{"formula": "SrCaNBr", "space_group": "R3m", "property": "band gap", "method": {"name": "HSE06, without phonons or spin–orbit coupling, but for the values that name the coupling", "program": "dft", "known_error": "In our tests on 150 semiconductors to which it gave 1 to 4 eV, HSE06 missed the measured gap by 0.3 eV on average, and was up to about 1 eV too narrow in ionic ones."}, "notes": ["Coordinates of k are in the reciprocal axes of the conventional cell."], "structure": {"cell": {"a": 3.813, "c": 21.323}, "sites": [["Sr", "3a", 0, 0, 0], ["Ca", "3a", 0, 0, 0.4529], ["N", "3a", 0, 0, 0.7305], ["Br", "3a", 0, 0, 0.2221]], "relaxed_in": "r²SCAN", "starting_structure": "a calculated one from the Open Quantum Materials Database"}, "values": {"band_gap_eV": 3.23, "gap_type": "direct", "valence_top_at": "zone-boundary point k = (0, 0.5, 1)", "conduction_bottom_at": "zone-boundary point k = (0, 0.5, 1)", "least_direct_gap_eV": 3.23, "band_gap_with_spin_orbit_eV": 3.22}, "ground_state": {"method": "r²SCAN", "program": "dft", "energy_above_hull_meV_per_atom": 16, "band_gap_eV": 2.52, "magnetic_order": "none"}, "notes_on_the_results": {"notes": ["The gap with spin–orbit coupling is HSE06's, less the 0.01 eV that the coupling takes from the gap in r²SCAN on this structure."]}, "run_times": {"this_property": ["HSE06 single point with band energies (4 atoms, 108 k-points, bands at 3 k-points): 9 s on 16 vCPUs (Intel Xeon).", "r²SCAN+SOC single point with band energies (4 atoms, 108 k-points, with a search for the band edges over many further k-points): 4 s on 16 vCPUs (AMD EPYC).", "Together these used 3.5 vCPU-minutes.", "Of these, the runs added for a study of the band edges with spin–orbit coupling (methods run: r²SCAN+SOC) used 64 vCPU-seconds.", "A calculation may also rest on runs that weren't added for it."]}}